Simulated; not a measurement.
{"formula": "CaScPt2Al", "space_group": "I-4m2", "property": "optical response and colour of a metal", "method": {"name": "r²SCAN", "program": "dft", "known_error": "In our tests on 21 metals, its reflectance near 633 nm missed the measured one by 4 percentage points in the median, but by 19 to 28 in copper, TiN and AuAl₂, and in an earlier test by 38 in VN."}, "notes": ["The spectrum is that of independent particles, without local fields or spin–orbit coupling. The free electrons' damping isn't calculated, but taken as 0.1 eV. The transitions between bands are smeared by 0.1 eV, and their lifetimes, which would smooth peaks and dips, are left out.", "A reflectance is a flat surface's at normal incidence, and the colour is that of its mirror reflection in daylight. They and ε are means over polarisations. The film is free-standing and has that mean ε, and the sunlight is AM1.5G. The sphere is far smaller than the wavelength, and a value for a range is a mean over photon energy. The dip is the lowest clear local minimum from 390 to 750 nm, and its place is only rough.", "The lowest plasmon is taken as the first energy at which ε₁ rises through zero with an ε₂ under 2, or under 5 if that zero is sharp. The strongest peak of energy loss can lie far higher. Over 8 eV ε₁ often grazes zero, so the plasmon can be many eV wide, and another zero could have counted. Its energy hasn't been tested against measurement."], "structure": {"cell": {"a": 4.19, "c": 11.628}, "sites": [["Ca", "2a", 0, 0, 0], ["Sc", "2c", 0, 0.5, 0.25], ["Pt", "4e", 0, 0, 0.3856], ["Al", "2d", 0, 0.5, 0.75]], "relaxed_in": "r²SCAN", "starting_structure": "a calculated one from the Alexandria database"}, "values": {"unscreened_plasma_energy_of_free_electrons_eV": 4.13, "polarisation_of_plasmon_and_onset": "none, as they are those of the mean ε", "lowest_plasmon_eV": 12.97, "interband_onset_eV": null, "reflectance_percent": {"450 nm": 41, "550 nm": 40, "633 nm": 45, "650 nm": 46}, "permittivity_at_633_nm": {"ε1": -0.63, "ε2": 11}, "dip_in_reflectance": {"wavelength_nm": 420, "reflectance_percent": 33}, "interband_ε2": {"0.5 eV": 57, "0.75 eV": 23, "1 eV": 19, "1.25 eV": 25, "1.5 eV": 16, "2 eV": 11, "3 eV": 8.5, "5 eV": 6.1}, "plasmonic_quality_−ε1/ε2_at_633_nm": 0.06, "colour_CIELAB": {"L*": 70, "a*": 5, "b*": 1, "C*": 5}, "sunlight_absorbed_by_an_opaque_piece_percent": 46, "daylight_through_a_10_nm_film_percent": 40, "width_of_hyperbolic_range_eV": 0.0, "absorption_of_a_small_sphere_in_water_um2_per_um3": {"400 to 700 nm": 21, "700 to 1350 nm": 8.0}, "mean_interband_ε2_from_800_to_2500_nm": 24}, "ground_state": {"method": "r²SCAN", "program": "dft", "energy_above_hull_meV_per_atom": 67, "magnetic_order": "none"}, "notes_on_the_results": {"notes": ["The mean ε₁ first rises through zero at 2.28 eV, but with an ε₂ of 9.2 that is too damped to count as a plasmon. The lowest zero that is sharp, or has little loss, is the plasmon at 12.97 eV.", "Up to 8 eV, the mean ε₂ of the transitions between bands has local peaks of 13 at 2.6 eV and 12 at 3.6 eV. It is already over 1 at 0.3 eV, the lowest energy that is looked at, so no onset is given. A clear window, in which it stays under 1 just above the plasmon, is looked for only where the plasmon lies under 5 eV.", "At 633 nm, depending on the polarisation, it reflects 43% across c and 50% along c, a contrast of 7 points.", "Between 0.5 and 5 eV, a small sphere of it in water absorbs with its most prominent peak at 4.68 eV, where its cross-section for each volume is 71 μm² per μm³ and ε is −2.6 + 4.3i for the polarisation that absorbs most. The sphere's plasmon needs ε₁ near −3.5 and a small ε₂.", "From 3.63 eV to 5.57 eV, ε₁ is negative for one polarisation and positive for another, and that is the widest of several such stretches. But to count as hyperbolic it has to be larger in size than ε₂ in both, and no such range is 0.05 eV wide. Within that stretch it comes nearest at 3.84 eV, where ε is 1.5 + 9.5i across c and −6.0 + 13i along c."]}, "run_times": {"this_property": ["r²SCAN single point with independent-particle optics (5 atoms, 576 k-points, 82 bands, k·p interpolation between the k-points): 48 s on 4 vCPUs (AMD EPYC)."]}}